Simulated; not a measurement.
{"formula": "RbLiPaBr6", "space_group": "P-31c", "property": "Bader charges", "method": {"name": "r²SCAN+rVV10, with Bader's analysis of the density", "program": "our DFT code", "known_error": "In our tests on over 100 crystals, our DFT code's and VASP's mean charges of an element differed by 0.01 e in the median, and by about 0.3 e at most, in perchlorates, where our DFT code's match a calculation with all the electrons."}, "notes": ["A Bader charge is not an oxidation state: in a salt it's usually smaller, and in an alloy it also counts how the atoms share the space.", "Our own script averages the atoms' charges, and gives any maximum of the density on a bond between two like atoms of a non-metal or metalloid to those atoms.", "The values leave out spin–orbit coupling.", "The remaining notes are on the crystal's structure and ground state.", "Few compounds of Pa have been made, so a missing competing phase is likelier than usual.", "A partly filled 5f shell has several states in r²SCAN, and a calculation can end in one that is up to 0.1 eV per atom above the lowest, with another gap and another ranking of the magnetic orders.", "r²SCAN puts the filled 5f levels of protactinium too high and the empty ones too low, so the real gap may be much wider than r²SCAN's, as it was by 1.5 to 2 eV in our tests of three dioxides.", "With spin–orbit coupling a gap in r²SCAN+rVV10 is usually too narrow, so it needn't be nearer the real one than the gap without.", "r²SCAN+rVV10 can choose the wrong magnetic order, or give one to a crystal that really has none."], "caution": "The crystal's structure or ground state is in some doubt; see the notes after the results.", "values": {"mean_charges_e": {"Rb": 0.87, "Li": 0.91, "Pa": 2.34, "Br": -0.69}, "mean_basin_volumes_Å3": {"Rb": 29.4, "Li": 4.0, "Pa": 20.8, "Br": 42.6}}, "structure": {"cell": {"a": 7.138, "c": 14.822}, "sites": [["Rb", "2b", 0, 0, 0], ["Li", "2c", "1/3", "2/3", 0.25], ["Pa", "2d", "2/3", "1/3", 0.25], ["Br", "12i", 0.0061, 0.3712, 0.1415]], "relaxed_in": "r²SCAN+rVV10", "starting_structure": "a calculated one from the Alexandria database"}, "ground_state": {"method": "r²SCAN+rVV10", "program": "our DFT code", "energy_above_hull_meV_per_atom": 28, "magnetic_order": "ferromagnetic", "kind_of_order_is_decided_in_this_method": false}, "notes_on_the_results": {"notes": ["The basins leave out 5% of the cell, where the density is under 0.001 electrons per bohr³.", "The remaining notes are on the crystal's structure and ground state.", "The ground state's moments on protactinium are the spins alone, without the orbital moments that spin–orbit coupling brings. The real moments on protactinium, and their order, may be quite different, or they may vanish.", "The magnetic order is undecided, since the lowest states are too close to rank with confidence. The spins lie 7.1 Å or more apart and hardly couple, so they would be paramagnetic at all but the lowest temperatures."]}, "run_times": {"this_property": ["Our DFT code, r²SCAN+rVV10 single point with Bader charges (18 atoms, 75 k-points, spin-polarised): 47 s on 16 vCPUs (Intel Xeon)."]}}